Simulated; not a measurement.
{"formula": "BaScO3", "space_group": "Pm-3m", "property": "electric field gradients and quadrupole couplings", "method": {"name": "r²SCAN", "program": "dft", "known_error": "In our tests on 74 crystals, none a known magnet or with a U, 83 quadrupole couplings lay typically 10% from the measured ones, but small ones can be far off, and in four salts with nearly degenerate d orbitals Fe's Mössbauer splittings were mostly 1.6 to 3 times too large."}, "notes": ["The gradients are for atoms at rest. Vzz is the tensor's principal value of largest size. A coupling is the size of eQVzz/h, for the isotope's tabulated quadrupole moment Q (Stone, IAEA, INDC(NDS)-0833, 2021).", "The gradients are those of the magnetic state, whose order, uneven filling of the orbitals or slight distortion can give a site a gradient or an asymmetry that the structure's symmetry forbids. Where it makes a site's atoms differ, the largest is given. An NQR line leaves out the hyperfine field of that order, which would split it.", "The remaining notes are on the crystal's structure and ground state.", "Without a U, r²SCAN can turn an insulating oxide or halide with moments into a metal.", "r²SCAN can give a metal moments that are too large, or that the real one lacks, and can choose the wrong order."], "values": {"sites": {"Ba": {"Vzz_1e21_V_per_m2": 0.0}, "Sc": {"Vzz_1e21_V_per_m2": 0.0}, "O": {"Vzz_1e21_V_per_m2": -4.24, "asymmetry": 0.0, "Vzz_axis": "along ⟨100⟩ (towards a neighbouring Sc)", "isotope": "17O", "quadrupole_coupling_size_MHz": 2.62, "highest_NQR_line_MHz": 0.787}}}, "structure": {"cell": {"a": 4.177}, "sites": [["Ba", "1a", 0, 0, 0], ["Sc", "1b", 0.5, 0.5, 0.5], ["O", "3c", 0, 0.5, 0.5]], "relaxed_in": "r²SCAN", "starting_structure": "a calculated one from the Materials Project"}, "ground_state": {"method": "r²SCAN", "program": "dft", "energy_above_hull_meV_per_atom": 101, "magnetic_order": "ferromagnetic"}, "notes_on_the_results": {"notes": ["Among the atoms of O, Vzz lies along 3 different directions.", "By Löwdin's projections, O's p orbital along the axis of Vzz holds 1.69 electrons, and the two across it 1.60 each on average. These counts move charge from anions to cations, so they compare only between sites with like neighbours, and to about 0.03 electron. In our tests an imbalance of under 0.2 electron followed the gradient poorly."]}, "run_times": {"this_property": ["r²SCAN single point with electric field gradients, 2 runs (5 atoms, spin-polarised): 21 s (2,916 k-points) and 32 s (5,488 k-points) on 4 vCPUs (AMD EPYC).", "r²SCAN single point (5 atoms, 12×12×12 k-mesh, spin-polarised): 16 s on 4 vCPUs (AMD EPYC).", "Together these used 4.6 vCPU-minutes."]}}